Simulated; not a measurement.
{"step": "Zn(C2H5)2* + WCl6* → Zn(C2H5)2Cl* + WCl5*", "face": "W(110)", "about": "Part of a network of reactions for the thermal atomic layer deposition of W on itself. The slab was cut from the crystal at rev-vdW-DF2's lattice (a = 3.172 Å), and is 6.7 Å thick, with its lowest 50% of atoms held. In rev-vdW-DF2's tests of this slab with Cl, CO and an adatom, a finer k-mesh than the energies' moved an energy of adsorption by up to 0.04 eV (2.1%), a wider cell (where the site was the same) by 0.010 eV (0.5%), and more held layers by 0.02 eV (0.8%), where the percentages are of those energies' mean size.", "method": "Plane-wave PAW DFT in our DFT code. rev-vdW-DF2 made the structures and vibrations, from starts that learned potentials proposed, and r²SCAN+rVV10, optB88-vdW and RPBE are single points on those structures. optB88-vdW is close kin to rev-vdW-DF2, so their agreement shows little, and RPBE has no dispersion, so it binds large fragments too weakly. A star marks what is adsorbed. Each fragment is alone in its cell on a clean face, where a film that grows is crowded and rough. Energies are electronic, with no zero-point energy unless they say so. The slab is W100, with its lowest 50 atoms held, in a cell of 1.78 nm² by 25 Å, with a dipole correction. Its k-mesh is 2×2 shifted for structures and 3×3 shifted for energies, which are extrapolated from a Gaussian smearing of 0.2 eV. Each energy had a search for lower electronic states. rev-vdW-DF2's also tested for a magnet, and the other methods have spin only where it found one. Wavenumbers are with the slab held still, so by the reduced mass the stretch of a bond to one of its atoms is too low, by up to about half where that atom is much the lighter. Reactants and products are each at their lowest found, and apart, from runs that aren't among those timed here. For a metal complex that any cycle doses, a whole silane, H2, O2, O3 and N2O, that is only among the forms in which it lands from the gas. Atoms count as bonded within 1.22 times the sum of their covalent radii plus 0.1 Å, and hollows of different stacking aren't told apart.", "search": "The learned potential PET-MAD began 36 scans and 80 guesses with the bonds half made, and refined the lowest. Another learned potential climbed from 32 copies of the lowest tops. DFT tried 1 of the lowest paths, and a lower one may exist. Moves between sites and conformers are taken to be faster than the step. One calculator jumped between all these structures, which is the likely cause of any warning on its trajectory's energy.", "known_errors": ["Against 15 barriers of small molecules on Ru, Rh, Ir and NiAl, derived from measurements (three are those of functionals that match molecular beams, one of them RPBE), the mean absolute error was 0.41 eV (46% of the mean size) in rev-vdW-DF2, 0.50 (55%) in r²SCAN+rVV10, 0.35 (39%) in optB88-vdW and 0.16 (18%) in RPBE. On average rev-vdW-DF2 put the 7 from the gas 0.56 eV (77%) too low, the 5 splittings on the surface 0.29 eV (31%) too low and the 3 recombinations 0.28 eV (22%) too high. In rev-vdW-DF2, 29 differences between them of over 0.2 eV (0.87 on average) were 58% off, and 86% had the right sign. So rev-vdW-DF2 missed our pass mark (0.2 eV and 25%, with differences under 50% off and 85% right in sign). RPBE met it. Trends between faces are barely tested. No measured case had a halogen, a precursor or a large ligand, or was on Mo or a silicide.", "In all 26 whole reactions that were checked against tabulated enthalpies (of metal halides, carbonyls and RuO₄), all four methods put the way from the gaseous precursor to the film too far uphill, by a mean 1.6 to 1.9 eV a molecule (47% to 57% of the mean size). Their spread doesn't show this error, and how it's shared among the steps is unknown.", "A random 162 steps were searched again on PET-MAD alone, about three times as hard and from another seed. In rev-vdW-DF2 its top was over 0.1 eV lower (about 14% of a typical barrier) in 24, and that much higher in 11. Only 10 of the lower ones were converged saddles that lead to the products, and those were at most 0.5 eV lower.", "As a test of the program alone, VASP made r²SCAN+rVV10 single points on the same structures for 1099 steps of smaller fragments without spin. Its barriers differed from our DFT code's by a mean 0.004 eV (0.6% of their mean size), and by at most 0.03."], "outcome": "On the lowest proposed path DFT couldn't converge this step's saddle, so the barrier is only an estimate, which may be too high or too low. The top is no stationary point: DFT relaxed it with its reacting coordinates held where PET-MAD's path was highest, and with springs on any other bond within the adsorbate that was about to part. Its distances from the slab were held too, as a first relaxation slid away from that point or was otherwise unsound. ", "reaction_energy_eV": {"rev-vdW-DF2": -2.29, "r²SCAN+rVV10": -2.17, "optB88-vdW": -2.18, "RPBE": -1.98, "range": "0.31 eV, 14% of their mean size (0.12 eV without RPBE)", "signs": "agree"}, "in_rev-vdW-DF2": {"apart": {"Zn(C2H5)2*": "Zn to 4 W; C to 1 W", "WCl6*": "Cl to 2 W (×2); Cl to 1 W", "WCl5*": "W to 4 W; Cl to 1 W (×2); Cl to 2 W (×2)", "Zn(C2H5)2Cl*": "C to 1 W; Cl to 1 W"}, "at_the_top": {"bonds_to_the_slab_Å": {"Zn1–W(s)": [2.73, 2.74, 2.8], "C2–W(s)": [2.31], "Cl18–W(s)": [2.55, 2.6], "Cl19–W(s)": [2.59], "Cl20–W(s)": [2.47, 2.54]}, "own_bonds_Å": {"Zn1–C2": 2.32, "C2–C5": 1.53, "Zn1–C9": 1.99, "C9–C12": 1.52, "W16–Cl17": 2.31, "W16–Cl18": 2.53, "W16–Cl19": 2.5, "W16–Cl20": 2.58, "W16–Cl21": 2.27, "W16–Cl22": 2.3}, "bader_charge_e": -1.62, "bader_charges_e": {"Zn1": 0.41, "C2": -0.39, "C5": 0.03, "C9": -0.26, "C12": 0.04, "W16": 1.83, "Cl17": -0.49, "Cl18": -0.6, "Cl19": -0.58, "Cl20": -0.62, "Cl21": -0.44, "Cl22": -0.46}, "work_function_eV": {"clean": 5.04, "with_it": 5.28}, "d_band_centre_of_the_bonded_atoms_when_clean_eV": 0.01, "moment_of_the_cell_μB": 1.83, "largest_move_of_a_slab_atom_Å": 0.18, "wavenumbers_cm-1": "18 22 28 36 45 54 60 64 72 77 83 89 92 94 101 110 128 138 144 149 157 170 191 199 210 217 231 242 261 274 283 332 351 368 372 470 543 588 845 899 934 935 971 1006 1119 1157 1184 1214 1342 1360 1365 1378 1396 1425 1436 1442 2714 2769 2869 2916 2919 2926 2959 2967 2984 2988", "structure_Å": "Zn1 0.00 0.00 2.25; C2 1.72 1.54 2.43; H3 1.81 2.65 2.39; H4 0.94 1.47 3.23; C5 3.01 0.97 3.03; H6 3.90 1.22 2.40; H7 2.98 -0.12 3.12; H8 3.22 1.41 4.02; C9 -0.31 -0.78 4.06; H10 0.70 -0.95 4.45; H11 -0.76 0.04 4.64; C12 -1.16 -2.05 4.15; H13 -0.72 -2.88 3.58; H14 -1.26 -2.38 5.20; H15 -2.17 -1.89 3.76; W16 -1.43 4.28 3.95; Cl17 0.57 3.59 4.89; Cl18 0.16 5.16 2.18; Cl19 -3.15 5.46 2.57; Cl20 -1.87 2.54 2.09; Cl21 -1.61 6.01 5.40; Cl22 -2.51 2.53 4.97; W(s) -0.48 -1.49 0.01; W(s) -1.37 1.09 0.07; W(s) 1.38 1.14 0.18; W(s) 0.52 3.77 0.01; W(s) -0.48 6.35 0.01; W(s) -3.23 6.27 0.12; W(s) -2.36 3.68 -0.05"}}, "notes": ["WCl6* is taken as it lands from the gas, with no full bond from its W to the slab. A form with one may be much lower, and may be the one in which it lands on another face.", "Whatever has over nine atoms other than H is in a wider cell than the rest. Each energy is taken against its own cell's clean slab."], "run_times": ["a search for a fragment's poses with the learned potential PET-MAD (115 atoms): 1,599 s on 16 vCPUs (AMD EPYC).", "a search for a step's saddles with the learned potential PET-MAD (122 atoms): 5,871 s on 16 vCPUs (Intel Xeon).", "rev-vdW-DF2 search for a saddle and its ends in our DFT code, with the learned potential PET-MAD choosing the steps (122 atoms): 10,188 s on 16 vCPUs (AMD EPYC).", "rev-vdW-DF2 relaxation of a slab in our DFT code (100 atoms): 89 s on 16 vCPUs (AMD EPYC).", "rev-vdW-DF2 single point on a slab in our DFT code, with a search for lower electronic states, 2 runs (100 atoms): 66 to 1,211 s each on 16 vCPUs (AMD EPYC, Intel Xeon).", "r²SCAN+rVV10 single point on a slab in our DFT code, with a search for lower electronic states (100 atoms): 385 s on 16 vCPUs (AMD EPYC).", "optB88-vdW single point on a slab in our DFT code, with a search for lower electronic states (100 atoms): 130 s on 16 vCPUs (AMD EPYC).", "RPBE single point on a slab in our DFT code, with a search for lower electronic states (100 atoms): 159 s on 16 vCPUs (Intel Xeon).", "searches for saddles and their ends with a learned potential, and not DFT (122 atoms): 42 s on one shared H100.", "rev-vdW-DF2 relaxation of a held top in our DFT code, with the learned potential PET-MAD choosing the steps (122 atoms): 677 s on 16 vCPUs (Intel Xeon).", "rev-vdW-DF2 single point on a slab in our DFT code, with a search for lower electronic states (122 atoms): 477 s on 32 vCPUs (Intel Xeon).", "r²SCAN+rVV10 single point on a slab in our DFT code, with a search for lower electronic states (122 atoms): 839 s on 32 vCPUs (Intel Xeon).", "optB88-vdW single point on a slab in our DFT code, with a search for lower electronic states (122 atoms): 383 s on 32 vCPUs (AMD EPYC).", "RPBE single point on a slab in our DFT code, with a search for lower electronic states (122 atoms): 289 s on 32 vCPUs (AMD EPYC).", "rev-vdW-DF2 force constants of an adsorbate by finite differences in our DFT code, 4 runs (122 atoms): 2,637 to 3,941 s each on 16 vCPUs (AMD EPYC)."]}